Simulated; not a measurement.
{"material": "amorphous B₁O₁.₀₉N₀.₂₇ on 4H-SiC", "family": "amorphous insulators on GaN and silicon carbide", "design": {"channel": "4H-SiC", "host": "B", "guest": null, "share": 0.1, "nitrogen": 0.2}, "what": "one periodic stack of amorphous B₁O₁.₀₉N₀.₂₇ and 4H-SiC(0001), with two interfaces", "formula": "B55C120H24N17O69Si120", "method": "Quenched from the melt with the learned potential PET-MAD, and partly relaxed in r²SCAN with the channel's inner planes held. The barriers use this stack's line-up, HSE06 edges for the channel, and dielectric-dependent PBE0 edges for the vibrating glass. The channel is two mirrored halves, whose backs are capped with hydrogen and face each other across a gap.", "check_against_measurements": {"summary": "Barriers for holes were compared with 18 photoemission values from three groups, mostly of simple oxides on GaN. A change of insulator within one group's values was 0.63 eV off, against 1.03 eV for predicting no change, but among the metal oxides alone it was hardly better than predicting no change. Barriers for electrons failed the same check (1.6 eV off, no better than no change), and oxynitrides, the interface's own dipole and the other properties are unchecked.", "properties": {"barrier for holes": {"bar": "missed, with an error in a change of 0.63 eV, where 0.5 was allowed and predicting no change gives 1.03", "least_change_taken_as_resolved": "0.65 eV"}}, "failed": {"barrier for electrons": "an error in a change of 1.63 eV, against a bar of 0.50 and 1.60 for predicting no change"}}, "known_limit": "Against 12 measured cases on GaN and SiC, ten of this method's conduction edges were within about 0.8 eV, as often high as low. MgO's was about 3 eV too low, and that of an oxide of Al and Ti 1.5 eV too high. So a change in the barrier for electrons between insulators was no better than predicting none.", "caveats": ["By our own rule, a cell is partly crystallised if its cations' strongest Bragg peak is over half a perfect crystal's. Glassy ones have 0.15 to 0.4 of it, and some lie between.", "The hybrid's gaps of these glasses can miss those of real films by about 2 eV either way. Silica's is 9.9 eV against a measured 8.9 (Afanas'ev and Stesmans, 2000), and MgO's barriers on GaN are 2.3 eV for holes and 0.1 for electrons, against a measured 1.2 and 2.8 (Supardan and colleagues, 2019)."], "quench_ps": 13.8, "partly_crystallised": false, "strongest_bragg_peak_of_the_cations": 0.145, "barriers_ev": {"electrons": 3.489, "holes": 1.742}, "r2scan_gap_at_one_k_point_ev": 1.363, "largest_force_left_ev_angstrom": 0.074, "structure_from_learned_potential": {"lattice_angstrom": [[9.228, 5.328, 0.0], [-9.228, 5.328, 0.0], [0.0, 0.0, 46.879]], "sites_fractional": [["Si", 0.0005, 0.5031, 0.5858], ["Si", 0.1685, 0.8337, 0.5838], ["Si", 0.0, 0.0054, 0.5862], ["Si", 0.1636, 0.3366, 0.5866], ["Si", 0.3345, 0.6684, 0.5823], ["Si", 0.3282, 0.1632, 0.5846], ["Si", 0.4974, 0.5082, 0.5855], ["Si", 0.6693, 0.8364, 0.5827], ["Si", 0.491, 0.9972, 0.5825], ["Si", 0.6705, 0.331, 0.5852], ["Si", 0.8257, 0.6674, 0.5839], ["Si", 0.819, 0.157, 0.5862], ["C", 0.166, 0.6663, 0.5708], ["C", 0.3287, 0.0006, 0.5693], ["C", 0.1653, 0.1704, 0.5723], ["C", 0.3289, 0.4988, 0.5708], ["C", 0.5012, 0.8356, 0.5702], ["C", 0.5002, 0.336, 0.5746], ["C", 0.6625, 0.6676, 0.5698], ["C", 0.8352, 0.0033, 0.571], ["C", 0.6603, 0.1633, 0.5704], ["C", 0.8328, 0.5023, 0.5723], ["C", 0.999, 0.8353, 0.573], ["C", 0.9921, 0.3299, 0.5738], ["Si", 0.1662, 0.6661, 0.5306], ["Si", 0.3325, 0.0002, 0.53], ["Si", 0.166, 0.1674, 0.5314], ["Si", 0.3322, 0.4991, 0.5307], ["Si", 0.5006, 0.8338, 0.5302], ["Si", 0.5002, 0.334, 0.5319], ["Si", 0.6655, 0.6665, 0.5303], ["Si", 0.8343, 0.0013, 0.5308], ["Si", 0.6658, 0.166, 0.5306], ["Si", 0.8333, 0.5004, 0.5313], ["Si", 0.9999, 0.8342, 0.5314], ["Si", 0.9983, 0.3323, 0.532], ["C", 0.1667, 0.5, 0.5176], ["C", 0.3333, 0.8333, 0.5176], ["C", 0.1667, 1.0, 0.5176], ["C", 0.3333, 0.3333, 0.5176], ["C", 0.5, 0.6667, 0.5176], ["C", 0.5, 0.1667, 0.5176], ["C", 0.6667, 0.5, 0.5176], ["C", 0.8333, 0.8333, 0.5176], ["C", 0.6667, 1.0, 0.5176], ["C", 0.8333, 0.3333, 0.5176], ["C", 0.0, 0.6667, 0.5176], ["C", 0.0, 0.1667, 0.5176], ["Si", 0.1667, 0.5, 0.4772], ["Si", 0.3333, 0.8333, 0.4772], ["Si", 0.1667, 1.0, 0.4772], ["Si", 0.3333, 0.3333, 0.4772], ["Si", 0.5, 0.6667, 0.4772], ["Si", 0.5, 0.1667, 0.4772], ["Si", 0.6667, 0.5, 0.4772], ["Si", 0.8333, 0.8333, 0.4772], ["Si", 0.6667, 1.0, 0.4772], ["Si", 0.8333, 0.3333, 0.4772], ["Si", 0.0, 0.6667, 0.4772], ["Si", 0.0, 0.1667, 0.4772], ["C", 0.1667, 0.6667, 0.4637], ["C", 0.3333, 0.0, 0.4637], ["C", 0.1667, 0.1667, 0.4637], ["C", 0.3333, 0.5, 0.4637], ["C", 0.5, 0.8333, 0.4637], ["C", 0.5, 0.3333, 0.4637], ["C", 0.6667, 0.6667, 0.4637], ["C", 0.8333, 0.0, 0.4637], ["C", 0.6667, 0.1667, 0.4637], ["C", 0.8333, 0.5, 0.4637], ["C", 0.0, 0.8333, 0.4637], ["C", 0.0, 0.3333, 0.4637], ["Si", 0.1667, 0.6667, 0.4234], ["Si", 0.3333, 0.0, 0.4234], ["Si", 0.1667, 0.1667, 0.4234], ["Si", 0.3333, 0.5, 0.4234], ["Si", 0.5, 0.8333, 0.4234], ["Si", 0.5, 0.3333, 0.4234], ["Si", 0.6667, 0.6667, 0.4234], ["Si", 0.8333, 0.0, 0.4234], ["Si", 0.6667, 0.1667, 0.4234], ["Si", 0.8333, 0.5, 0.4234], ["Si", 0.0, 0.8333, 0.4234], ["Si", 0.0, 0.3333, 0.4234], ["C", 1.0, 0.5, 0.4101], ["C", 0.1667, 0.8333, 0.4101], ["C", 0.0, 0.0, 0.4101], ["C", 0.1667, 0.3333, 0.4101], ["C", 0.3333, 0.6667, 0.4101], ["C", 0.3333, 0.1667, 0.4101], ["C", 0.5, 0.5, 0.4101], ["C", 0.6667, 0.8333, 0.4101], ["C", 0.5, 1.0, 0.4101], ["C", 0.6667, 0.3333, 0.4101], ["C", 0.8333, 0.6667, 0.4101], ["C", 0.8333, 0.1667, 0.4101], ["Si", 1.0, 0.5, 0.3697], ["Si", 0.1667, 0.8333, 0.3697], ["Si", 0.0, 0.0, 0.3697], ["Si", 0.1667, 0.3333, 0.3697], ["Si", 0.3333, 0.6667, 0.3697], ["Si", 0.3333, 0.1667, 0.3697], ["Si", 0.5, 0.5, 0.3697], ["Si", 0.6667, 0.8333, 0.3697], ["Si", 0.5, 1.0, 0.3697], ["Si", 0.6667, 0.3333, 0.3697], ["Si", 0.8333, 0.6667, 0.3697], ["Si", 0.8333, 0.1667, 0.3697], ["C", 0.1667, 0.6667, 0.3563], ["C", 0.3333, 0.0, 0.3563], ["C", 0.1667, 0.1667, 0.3563], ["C", 0.3333, 0.5, 0.3563], ["C", 0.5, 0.8333, 0.3563], ["C", 0.5, 0.3333, 0.3563], ["C", 0.6667, 0.6667, 0.3563], ["C", 0.8333, 0.0, 0.3563], ["C", 0.6667, 0.1667, 0.3563], ["C", 0.8333, 0.5, 0.3563], ["C", 0.0, 0.8333, 0.3563], ["C", 0.0, 0.3333, 0.3563], ["H", 0.1667, 0.6667, 0.3335], ["H", 0.3333, 0.0, 0.3335], ["H", 0.1667, 0.1667, 0.3335], ["H", 0.3333, 0.5, 0.3335], ["H", 0.5, 0.8333, 0.3335], ["H", 0.5, 0.3333, 0.3335], ["H", 0.6667, 0.6667, 0.3335], ["H", 0.8333, 0.0, 0.3335], ["H", 0.6667, 0.1667, 0.3335], ["H", 0.8333, 0.5, 0.3335], ["H", 0.0, 0.8333, 0.3335], ["H", 0.0, 0.3333, 0.3335], ["Si", 0.0015, 0.5097, 0.9999], ["Si", 0.1674, 0.8405, 0.0016], ["Si", 0.9964, 0.9989, 0.9998], ["Si", 0.1628, 0.3349, 0.0011], ["Si", 0.3334, 0.6699, 0.0025], ["Si", 0.3309, 0.1636, 0.0016], ["Si", 0.4885, 0.4973, 0.9994], ["Si", 0.6651, 0.8287, 0.0016], ["Si", 0.4967, 0.9933, 0.0007], ["Si", 0.6649, 0.3379, 0.0001], ["Si", 0.825, 0.6675, 0.0008], ["Si", 0.8405, 0.1723, 0.0002], ["C", 0.1665, 0.6723, 0.0138], ["C", 0.3354, 0.001, 0.0149], ["C", 0.1633, 0.1661, 0.0131], ["C", 0.3276, 0.4999, 0.0142], ["C", 0.5017, 0.8333, 0.0149], ["C", 0.4963, 0.3336, 0.0129], ["C", 0.6584, 0.6609, 0.0146], ["C", 0.8324, 0.0012, 0.0131], ["C", 0.6664, 0.1669, 0.0108], ["C", 0.8325, 0.5031, 0.013], ["C", 0.9967, 0.8337, 0.0133], ["C", 0.9998, 0.3404, 0.0138], ["Si", 0.1663, 0.6675, 0.0541], ["Si", 0.3339, 0.0, 0.0545], ["Si", 0.1658, 0.1664, 0.0538], ["Si", 0.3326, 0.5, 0.0542], ["Si", 0.5005, 0.8333, 0.0545], ["Si", 0.4996, 0.3338, 0.0536], ["Si", 0.6646, 0.6649, 0.0542], ["Si", 0.8335, 0.0003, 0.0538], ["Si", 0.6666, 0.1666, 0.0531], ["Si", 0.8333, 0.5006, 0.0537], ["Si", 0.9993, 0.8336, 0.0538], ["Si", 0.0002, 0.3351, 0.054], ["C", 0.1667, 0.5, 0.067], ["C", 0.3333, 0.8333, 0.067], ["C", 0.1667, 1.0, 0.067], ["C", 0.3333, 0.3333, 0.067], ["C", 0.5, 0.6667, 0.067], ["C", 0.5, 0.1667, 0.067], ["C", 0.6667, 0.5, 0.067], ["C", 0.8333, 0.8333, 0.067], ["C", 0.6667, 1.0, 0.067], ["C", 0.8333, 0.3333, 0.067], ["C", 0.0, 0.6667, 0.067], ["C", 0.0, 0.1667, 0.067], ["Si", 0.1667, 0.5, 0.1074], ["Si", 0.3333, 0.8333, 0.1074], ["Si", 0.1667, 1.0, 0.1074], ["Si", 0.3333, 0.3333, 0.1074], ["Si", 0.5, 0.6667, 0.1074], ["Si", 0.5, 0.1667, 0.1074], ["Si", 0.6667, 0.5, 0.1074], ["Si", 0.8333, 0.8333, 0.1074], ["Si", 0.6667, 1.0, 0.1074], ["Si", 0.8333, 0.3333, 0.1074], ["Si", 0.0, 0.6667, 0.1074], ["Si", 0.0, 0.1667, 0.1074], ["C", 0.1667, 0.6667, 0.1209], ["C", 0.3333, 0.0, 0.1209], ["C", 0.1667, 0.1667, 0.1209], ["C", 0.3333, 0.5, 0.1209], ["C", 0.5, 0.8333, 0.1209], ["C", 0.5, 0.3333, 0.1209], ["C", 0.6667, 0.6667, 0.1209], ["C", 0.8333, 0.0, 0.1209], ["C", 0.6667, 0.1667, 0.1209], ["C", 0.8333, 0.5, 0.1209], ["C", 0.0, 0.8333, 0.1209], ["C", 0.0, 0.3333, 0.1209], ["Si", 0.1667, 0.6667, 0.1611], ["Si", 0.3333, 0.0, 0.1611], ["Si", 0.1667, 0.1667, 0.1611], ["Si", 0.3333, 0.5, 0.1611], ["Si", 0.5, 0.8333, 0.1611], ["Si", 0.5, 0.3333, 0.1611], ["Si", 0.6667, 0.6667, 0.1611], ["Si", 0.8333, 0.0, 0.1611], ["Si", 0.6667, 0.1667, 0.1611], ["Si", 0.8333, 0.5, 0.1611], ["Si", 0.0, 0.8333, 0.1611], ["Si", 0.0, 0.3333, 0.1611], ["C", 1.0, 0.5, 0.1744], ["C", 0.1667, 0.8333, 0.1744], ["C", 0.0, 0.0, 0.1744], ["C", 0.1667, 0.3333, 0.1744], ["C", 0.3333, 0.6667, 0.1744], ["C", 0.3333, 0.1667, 0.1744], ["C", 0.5, 0.5, 0.1744], ["C", 0.6667, 0.8333, 0.1744], ["C", 0.5, 1.0, 0.1744], ["C", 0.6667, 0.3333, 0.1744], ["C", 0.8333, 0.6667, 0.1744], ["C", 0.8333, 0.1667, 0.1744], ["Si", 1.0, 0.5, 0.2148], ["Si", 0.1667, 0.8333, 0.2148], ["Si", 0.0, 0.0, 0.2148], ["Si", 0.1667, 0.3333, 0.2148], ["Si", 0.3333, 0.6667, 0.2148], ["Si", 0.3333, 0.1667, 0.2148], ["Si", 0.5, 0.5, 0.2148], ["Si", 0.6667, 0.8333, 0.2148], ["Si", 0.5, 1.0, 0.2148], ["Si", 0.6667, 0.3333, 0.2148], ["Si", 0.8333, 0.6667, 0.2148], ["Si", 0.8333, 0.1667, 0.2148], ["C", 0.1667, 0.6667, 0.2283], ["C", 0.3333, 0.0, 0.2283], ["C", 0.1667, 0.1667, 0.2283], ["C", 0.3333, 0.5, 0.2283], ["C", 0.5, 0.8333, 0.2283], ["C", 0.5, 0.3333, 0.2283], ["C", 0.6667, 0.6667, 0.2283], ["C", 0.8333, 0.0, 0.2283], ["C", 0.6667, 0.1667, 0.2283], ["C", 0.8333, 0.5, 0.2283], ["C", 0.0, 0.8333, 0.2283], ["C", 0.0, 0.3333, 0.2283], ["H", 0.1667, 0.6667, 0.2511], ["H", 0.3333, 0.0, 0.2511], ["H", 0.1667, 0.1667, 0.2511], ["H", 0.3333, 0.5, 0.2511], ["H", 0.5, 0.8333, 0.2511], ["H", 0.5, 0.3333, 0.2511], ["H", 0.6667, 0.6667, 0.2511], ["H", 0.8333, 0.0, 0.2511], ["H", 0.6667, 0.1667, 0.2511], ["H", 0.8333, 0.5, 0.2511], ["H", 0.0, 0.8333, 0.2511], ["H", 0.0, 0.3333, 0.2511], ["B", 0.774, 0.7772, 0.6311], ["B", 0.1121, 0.5297, 0.7363], ["O", 0.8032, 0.6757, 0.9665], ["O", 0.7743, 0.9552, 0.799], ["B", 0.2166, 0.7529, 0.9104], ["B", 0.969, 0.9874, 0.6495], ["O", 0.708, 0.8157, 0.7474], ["O", 0.6957, 0.4549, 0.7798], ["O", 0.5275, 0.9812, 0.744], ["B", 0.7065, 0.326, 0.6789], ["O", 0.1768, 0.6604, 0.7317], ["B", 0.206, 0.2559, 0.8504], ["O", 0.5766, 0.5858, 0.7702], ["O", 0.4794, 0.7007, 0.6593], ["O", 0.1483, 0.2008, 0.76], ["O", 0.6657, 0.2033, 0.6632], ["B", 0.2963, 0.4161, 0.9501], ["B", 0.7105, 0.2111, 0.6354], ["B", 0.2022, 0.4129, 0.6485], ["O", 0.1964, 0.8341, 0.6183], ["O", 0.4214, 0.0211, 0.7043], ["O", 0.4756, 0.3296, 0.6404], ["O", 0.3371, 0.8134, 0.9267], ["B", 0.7218, 0.695, 0.854], ["B", 0.4171, 0.6882, 0.7195], ["O", 0.9586, 0.958, 0.7601], ["B", 0.3806, 0.9574, 0.8814], ["B", 0.0041, 0.5589, 0.8857], ["O", 0.2612, 0.8355, 0.883], ["O", 0.6697, 0.3269, 0.8649], ["O", 0.4718, 0.954, 0.9658], ["O", 0.7992, 0.6759, 0.6183], ["O", 0.1821, 0.8721, 0.9666], ["B", 0.4031, 0.5059, 0.6876], ["B", 0.0604, 0.5442, 0.6479], ["B", 0.5783, 0.6976, 0.755], ["B", 0.8601, 0.2818, 0.9166], ["O", 0.2311, 0.0076, 0.924], ["N", 0.4818, 0.8237, 0.7032], ["B", 0.6167, 0.1628, 0.9027], ["N", 0.6277, 0.6411, 0.9271], ["B", 0.8659, 0.7803, 0.6829], ["B", 0.7038, 0.5827, 0.7724], ["B", 0.9911, 0.0272, 0.6991], ["B", 0.9938, 0.0998, 0.7503], ["O", 0.8336, 0.8438, 0.9286], ["O", 0.8337, 0.7058, 0.7682], ["O", 0.614, 0.3661, 0.6901], ["O", 0.4499, 0.6869, 0.7478], ["B", 0.5947, 0.0986, 0.7611], ["O", 0.9942, 0.995, 0.9643], ["N", 0.8549, 0.8419, 0.6566], ["B", 0.7249, 0.7323, 0.952], ["B", 0.0836, 0.3815, 0.8673], ["O", 0.9975, 0.1151, 0.7196], ["O", 0.6858, 0.5516, 0.852], ["B", 0.478, 0.9449, 0.7169], ["B", 0.191, 0.1043, 0.9131], ["O", 0.1692, 0.3482, 0.6215], ["O", 0.8211, 0.0168, 0.8476], ["O", 0.8572, 0.3685, 0.7705], ["B", 0.2266, 0.1799, 0.7774], ["O", 0.1338, 0.4819, 0.6596], ["O", 0.6417, 0.9511, 0.6621], ["O", 0.6699, 0.8097, 0.9673], ["N", 0.2069, 0.3604, 0.8712], ["N", 0.8447, 0.4006, 0.9275], ["B", 0.7728, 0.9154, 0.8257], ["B", 0.4299, 0.427, 0.6418], ["O", 0.0483, 0.392, 0.7423], ["O", 0.3005, 0.1221, 0.6188], ["O", 0.0456, 0.0594, 0.9154], ["O", 0.4786, 0.1693, 0.8318], ["B", 0.6545, 0.5114, 0.6903], ["N", 0.5056, 0.0839, 0.8795], ["O", 0.9552, 0.2685, 0.8574], ["B", 0.6992, 0.9713, 0.6353], ["N", 0.8072, 0.6221, 0.6869], ["O", 0.722, 0.7696, 0.831], ["N", 0.1554, 0.337, 0.9636], ["O", 0.0758, 0.1476, 0.8401], ["O", 0.3452, 0.1191, 0.6686], ["B", 0.2459, 0.0052, 0.953], ["O", 0.3332, 0.2638, 0.8446], ["B", 0.9004, 0.5645, 0.6787], ["N", 0.0698, 0.6342, 0.9138], ["O", 0.8833, 0.5528, 0.8747], ["B", 0.3681, 0.0102, 0.6777], ["B", 0.9602, 0.968, 0.9362], ["B", 0.9492, 0.1429, 0.8479], ["B", 0.4853, 0.5327, 0.9342], ["B", 0.8375, 0.83, 0.7577], ["O", 0.3385, 0.6905, 0.9676], ["O", 0.6672, 0.3577, 0.9657], ["O", 0.6563, 0.0797, 0.7857], ["O", 0.4605, 0.9797, 0.6173], ["O", 0.5478, 0.5451, 0.6935], ["N", 0.4406, 0.4805, 0.9636], ["N", 0.8956, 0.1562, 0.7643], ["O", 0.0286, 0.6338, 0.6644], ["B", 0.3832, 0.8182, 0.9541], ["B", 0.7468, 0.4767, 0.8627], ["O", 0.8517, 0.4178, 0.6824], ["N", 0.4851, 0.5431, 0.6217], ["N", 0.693, 0.8449, 0.6196], ["O", 0.884, 0.1948, 0.9657], ["O", 0.7033, 0.3153, 0.619], ["B", 0.3704, 0.1998, 0.8224], ["B", 0.9273, 0.3008, 0.7588], ["O", 0.6105, 0.2313, 0.7558], ["O", 0.3166, 0.1359, 0.9668], ["O", 0.2877, 0.2312, 0.9019], ["O", 0.3376, 0.8955, 0.6603], ["B", 0.3289, 0.9008, 0.6313], ["B", 0.0131, 0.2731, 0.9505], ["B", 0.53, 0.8276, 0.6743], ["O", 0.5852, 0.2331, 0.9229], ["O", 0.757, 0.7635, 0.8802], ["B", 0.7758, 0.0644, 0.7825], ["O", 0.9398, 0.8786, 0.7038], ["N", 0.3246, 0.417, 0.6632], ["O", 0.7456, 0.1644, 0.9036], ["O", 0.0179, 0.5432, 0.9649], ["B", 0.5494, 0.2002, 0.8563], ["O", 0.003, 0.0236, 0.6211], ["O", 0.0345, 0.0815, 0.6713], ["B", 0.6986, 0.3364, 0.9391], ["B", 0.9818, 0.533, 0.9368], ["B", 0.2788, 0.3586, 0.8971], ["O", 0.3412, 0.5552, 0.7062], ["B", 0.4513, 0.6543, 0.6318], ["O", 0.0125, 0.518, 0.6203], ["B", 0.7222, 0.3529, 0.7685], ["B", 0.7296, 0.7413, 0.9077], ["N", 0.3086, 0.1685, 0.7962], ["N", 0.7615, 0.1172, 0.6229], ["B", 0.3717, 0.1869, 0.6433], ["N", 0.3404, 0.46, 0.9205], ["O", 0.3556, 0.6823, 0.6173], ["O", 0.0848, 0.5075, 0.8736], ["O", 0.9914, 0.2885, 0.922]]}, "structure_after_r2scan": {"lattice_angstrom": [[9.228, 5.328, 0.0], [-9.228, 5.328, 0.0], [0.0, 0.0, 46.879]], "sites_fractional": [["Si", 0.0025, 0.501, 0.5858], ["Si", 0.1698, 0.8322, 0.5839], ["Si", 0.0013, 0.0025, 0.5858], ["Si", 0.1651, 0.334, 0.5863], ["Si", 0.3355, 0.6664, 0.5823], ["Si", 0.3298, 0.162, 0.5849], ["Si", 0.4987, 0.5055, 0.5851], ["Si", 0.6711, 0.8342, 0.5827], ["Si", 0.4923, 0.9956, 0.5824], ["Si", 0.6728, 0.3291, 0.5851], ["Si", 0.827, 0.665, 0.5838], ["Si", 0.8209, 0.1552, 0.5858], ["C", 0.1671, 0.6649, 0.5707], ["C", 0.3299, 0.9995, 0.5694], ["C", 0.1667, 0.1683, 0.5721], ["C", 0.3299, 0.4972, 0.5705], ["C", 0.5023, 0.834, 0.5701], ["C", 0.502, 0.334, 0.5743], ["C", 0.664, 0.6657, 0.5695], ["C", 0.8363, 0.0012, 0.5706], ["C", 0.6613, 0.1615, 0.5701], ["C", 0.8347, 0.5008, 0.5721], ["C", 0.0001, 0.8329, 0.5727], ["C", 0.994, 0.3285, 0.5735], ["Si", 0.1664, 0.6659, 0.5308], ["Si", 0.3325, 0.0001, 0.5302], ["Si", 0.1664, 0.1671, 0.5315], ["Si", 0.3323, 0.4989, 0.5308], ["Si", 0.5009, 0.8337, 0.5304], ["Si", 0.5004, 0.3335, 0.532], ["Si", 0.6657, 0.6663, 0.5303], ["Si", 0.8344, 0.001, 0.5308], ["Si", 0.6657, 0.1656, 0.5306], ["Si", 0.8337, 0.5001, 0.5314], ["Si", 0.0003, 0.8337, 0.5315], ["Si", 0.9985, 0.3318, 0.532], ["C", 0.1667, 0.5, 0.5176], ["C", 0.3333, 0.8333, 0.5176], ["C", 0.1667, 1.0, 0.5176], ["C", 0.3333, 0.3333, 0.5176], ["C", 0.5, 0.6667, 0.5176], ["C", 0.5, 0.1667, 0.5176], ["C", 0.6667, 0.5, 0.5176], ["C", 0.8333, 0.8333, 0.5176], ["C", 0.6667, 1.0, 0.5176], ["C", 0.8333, 0.3333, 0.5176], ["C", 0.0, 0.6667, 0.5176], ["C", 0.0, 0.1667, 0.5176], ["Si", 0.1667, 0.5, 0.4772], ["Si", 0.3333, 0.8333, 0.4772], ["Si", 0.1667, 1.0, 0.4772], ["Si", 0.3333, 0.3333, 0.4772], ["Si", 0.5, 0.6667, 0.4772], ["Si", 0.5, 0.1667, 0.4772], ["Si", 0.6667, 0.5, 0.4772], ["Si", 0.8333, 0.8333, 0.4772], ["Si", 0.6667, 1.0, 0.4772], ["Si", 0.8333, 0.3333, 0.4772], ["Si", 0.0, 0.6667, 0.4772], ["Si", 0.0, 0.1667, 0.4772], ["C", 0.1667, 0.6667, 0.4637], ["C", 0.3333, 0.0, 0.4637], ["C", 0.1667, 0.1667, 0.4637], ["C", 0.3333, 0.5, 0.4637], ["C", 0.5, 0.8333, 0.4637], ["C", 0.5, 0.3333, 0.4637], ["C", 0.6667, 0.6667, 0.4637], ["C", 0.8333, 0.0, 0.4637], ["C", 0.6667, 0.1667, 0.4637], ["C", 0.8333, 0.5, 0.4637], ["C", 0.0, 0.8333, 0.4637], ["C", 0.0, 0.3333, 0.4637], ["Si", 0.1667, 0.6667, 0.4234], ["Si", 0.3333, 0.0, 0.4234], ["Si", 0.1667, 0.1667, 0.4234], ["Si", 0.3333, 0.5, 0.4234], ["Si", 0.5, 0.8333, 0.4234], ["Si", 0.5, 0.3333, 0.4234], ["Si", 0.6667, 0.6667, 0.4234], ["Si", 0.8333, 0.0, 0.4234], ["Si", 0.6667, 0.1667, 0.4234], ["Si", 0.8333, 0.5, 0.4234], ["Si", 0.0, 0.8333, 0.4234], ["Si", 0.0, 0.3333, 0.4234], ["C", 1.0, 0.5, 0.4101], ["C", 0.1667, 0.8333, 0.4101], ["C", 0.0, 0.0, 0.4101], ["C", 0.1667, 0.3333, 0.4101], ["C", 0.3333, 0.6667, 0.4101], ["C", 0.3333, 0.1667, 0.4101], ["C", 0.5, 0.5, 0.4101], ["C", 0.6667, 0.8333, 0.4101], ["C", 0.5, 1.0, 0.4101], ["C", 0.6667, 0.3333, 0.4101], ["C", 0.8333, 0.6667, 0.4101], ["C", 0.8333, 0.1667, 0.4101], ["Si", 1.0, 0.5, 0.3697], ["Si", 0.1667, 0.8333, 0.3697], ["Si", 0.0, 0.0, 0.3697], ["Si", 0.1667, 0.3333, 0.3697], ["Si", 0.3333, 0.6667, 0.3697], ["Si", 0.3333, 0.1667, 0.3697], ["Si", 0.5, 0.5, 0.3697], ["Si", 0.6667, 0.8333, 0.3697], ["Si", 0.5, 1.0, 0.3697], ["Si", 0.6667, 0.3333, 0.3697], ["Si", 0.8333, 0.6667, 0.3697], ["Si", 0.8333, 0.1667, 0.3697], ["C", 0.1667, 0.6667, 0.3563], ["C", 0.3333, 0.0, 0.3563], ["C", 0.1667, 0.1667, 0.3563], ["C", 0.3333, 0.5, 0.3563], ["C", 0.5, 0.8333, 0.3563], ["C", 0.5, 0.3333, 0.3563], ["C", 0.6667, 0.6667, 0.3563], ["C", 0.8333, 0.0, 0.3563], ["C", 0.6667, 0.1667, 0.3563], ["C", 0.8333, 0.5, 0.3563], ["C", 0.0, 0.8333, 0.3563], ["C", 0.0, 0.3333, 0.3563], ["H", 0.1667, 0.6667, 0.3335], ["H", 0.3333, 0.0, 0.3335], ["H", 0.1667, 0.1667, 0.3335], ["H", 0.3333, 0.5, 0.3335], ["H", 0.5, 0.8333, 0.3335], ["H", 0.5, 0.3333, 0.3335], ["H", 0.6667, 0.6667, 0.3335], ["H", 0.8333, 0.0, 0.3335], ["H", 0.6667, 0.1667, 0.3335], ["H", 0.8333, 0.5, 0.3335], ["H", 0.0, 0.8333, 0.3335], ["H", 0.0, 0.3333, 0.3335], ["Si", 0.0034, 0.5083, 0.9993], ["Si", 0.1695, 0.838, 0.0015], ["Si", 0.9991, 0.9979, 0.9994], ["Si", 0.1666, 0.3341, 0.0006], ["Si", 0.3354, 0.6687, 0.0022], ["Si", 0.3331, 0.1618, 0.0009], ["Si", 0.4925, 0.4976, 0.999], ["Si", 0.6674, 0.8287, 0.001], ["Si", 0.499, 0.9925, 0.0003], ["Si", 0.6682, 0.337, 0.9991], ["Si", 0.8276, 0.6671, 0.0004], ["Si", 0.8438, 0.1713, 0.9995], ["C", 0.1681, 0.6703, 0.0137], ["C", 0.3374, 1.0, 0.0148], ["C", 0.1659, 0.1652, 0.0129], ["C", 0.3306, 0.4996, 0.0141], ["C", 0.5039, 0.8326, 0.0147], ["C", 0.4993, 0.3325, 0.0123], ["C", 0.6614, 0.6614, 0.0144], ["C", 0.8346, 0.0005, 0.0128], ["C", 0.6692, 0.1663, 0.0103], ["C", 0.8344, 0.5023, 0.0127], ["C", 0.9991, 0.8329, 0.0131], ["C", 0.0025, 0.3396, 0.0134], ["Si", 0.1665, 0.6671, 0.054], ["Si", 0.3343, 0.9999, 0.0543], ["Si", 0.1662, 0.1661, 0.0536], ["Si", 0.3329, 0.4999, 0.054], ["Si", 0.501, 0.8332, 0.0543], ["Si", 0.5, 0.3335, 0.0533], ["Si", 0.6649, 0.6649, 0.054], ["Si", 0.8337, 0.0001, 0.0535], ["Si", 0.667, 0.1664, 0.0529], ["Si", 0.8336, 0.5006, 0.0534], ["Si", 0.9996, 0.8333, 0.0537], ["Si", 0.0006, 0.335, 0.0537], ["C", 0.1667, 0.5, 0.067], ["C", 0.3333, 0.8333, 0.067], ["C", 0.1667, 1.0, 0.067], ["C", 0.3333, 0.3333, 0.067], ["C", 0.5, 0.6667, 0.067], ["C", 0.5, 0.1667, 0.067], ["C", 0.6667, 0.5, 0.067], ["C", 0.8333, 0.8333, 0.067], ["C", 0.6667, 1.0, 0.067], ["C", 0.8333, 0.3333, 0.067], ["C", 0.0, 0.6667, 0.067], ["C", 0.0, 0.1667, 0.067], ["Si", 0.1667, 0.5, 0.1074], ["Si", 0.3333, 0.8333, 0.1074], ["Si", 0.1667, 1.0, 0.1074], ["Si", 0.3333, 0.3333, 0.1074], ["Si", 0.5, 0.6667, 0.1074], ["Si", 0.5, 0.1667, 0.1074], ["Si", 0.6667, 0.5, 0.1074], ["Si", 0.8333, 0.8333, 0.1074], ["Si", 0.6667, 1.0, 0.1074], ["Si", 0.8333, 0.3333, 0.1074], ["Si", 0.0, 0.6667, 0.1074], ["Si", 0.0, 0.1667, 0.1074], ["C", 0.1667, 0.6667, 0.1209], ["C", 0.3333, 0.0, 0.1209], ["C", 0.1667, 0.1667, 0.1209], ["C", 0.3333, 0.5, 0.1209], ["C", 0.5, 0.8333, 0.1209], ["C", 0.5, 0.3333, 0.1209], ["C", 0.6667, 0.6667, 0.1209], ["C", 0.8333, 0.0, 0.1209], ["C", 0.6667, 0.1667, 0.1209], ["C", 0.8333, 0.5, 0.1209], ["C", 0.0, 0.8333, 0.1209], ["C", 0.0, 0.3333, 0.1209], ["Si", 0.1667, 0.6667, 0.1611], ["Si", 0.3333, 0.0, 0.1611], ["Si", 0.1667, 0.1667, 0.1611], ["Si", 0.3333, 0.5, 0.1611], ["Si", 0.5, 0.8333, 0.1611], ["Si", 0.5, 0.3333, 0.1611], ["Si", 0.6667, 0.6667, 0.1611], ["Si", 0.8333, 0.0, 0.1611], ["Si", 0.6667, 0.1667, 0.1611], ["Si", 0.8333, 0.5, 0.1611], ["Si", 0.0, 0.8333, 0.1611], ["Si", 0.0, 0.3333, 0.1611], ["C", 1.0, 0.5, 0.1744], ["C", 0.1667, 0.8333, 0.1744], ["C", 0.0, 0.0, 0.1744], ["C", 0.1667, 0.3333, 0.1744], ["C", 0.3333, 0.6667, 0.1744], ["C", 0.3333, 0.1667, 0.1744], ["C", 0.5, 0.5, 0.1744], ["C", 0.6667, 0.8333, 0.1744], ["C", 0.5, 1.0, 0.1744], ["C", 0.6667, 0.3333, 0.1744], ["C", 0.8333, 0.6667, 0.1744], ["C", 0.8333, 0.1667, 0.1744], ["Si", 1.0, 0.5, 0.2148], ["Si", 0.1667, 0.8333, 0.2148], ["Si", 0.0, 0.0, 0.2148], ["Si", 0.1667, 0.3333, 0.2148], ["Si", 0.3333, 0.6667, 0.2148], ["Si", 0.3333, 0.1667, 0.2148], ["Si", 0.5, 0.5, 0.2148], ["Si", 0.6667, 0.8333, 0.2148], ["Si", 0.5, 1.0, 0.2148], ["Si", 0.6667, 0.3333, 0.2148], ["Si", 0.8333, 0.6667, 0.2148], ["Si", 0.8333, 0.1667, 0.2148], ["C", 0.1667, 0.6667, 0.2283], ["C", 0.3333, 0.0, 0.2283], ["C", 0.1667, 0.1667, 0.2283], ["C", 0.3333, 0.5, 0.2283], ["C", 0.5, 0.8333, 0.2283], ["C", 0.5, 0.3333, 0.2283], ["C", 0.6667, 0.6667, 0.2283], ["C", 0.8333, 0.0, 0.2283], ["C", 0.6667, 0.1667, 0.2283], ["C", 0.8333, 0.5, 0.2283], ["C", 0.0, 0.8333, 0.2283], ["C", 0.0, 0.3333, 0.2283], ["H", 0.1667, 0.6667, 0.2511], ["H", 0.3333, 0.0, 0.2511], ["H", 0.1667, 0.1667, 0.2511], ["H", 0.3333, 0.5, 0.2511], ["H", 0.5, 0.8333, 0.2511], ["H", 0.5, 0.3333, 0.2511], ["H", 0.6667, 0.6667, 0.2511], ["H", 0.8333, 0.0, 0.2511], ["H", 0.6667, 0.1667, 0.2511], ["H", 0.8333, 0.5, 0.2511], ["H", 0.0, 0.8333, 0.2511], ["H", 0.0, 0.3333, 0.2511], ["B", 0.7749, 0.7714, 0.6311], ["B", 0.1448, 0.5189, 0.7392], ["O", 0.8064, 0.6761, 0.9662], ["O", 0.8101, 0.9393, 0.7975], ["B", 0.228, 0.7415, 0.9096], ["B", 0.9778, 0.978, 0.6489], ["O", 0.7463, 0.8014, 0.7454], ["O", 0.737, 0.4441, 0.7797], ["O", 0.5365, 0.9667, 0.7449], ["B", 0.7111, 0.3168, 0.6787], ["O", 0.209, 0.6513, 0.7376], ["B", 0.2376, 0.2465, 0.848], ["O", 0.6155, 0.5714, 0.7682], ["O", 0.4837, 0.6966, 0.6586], ["O", 0.1818, 0.1898, 0.7602], ["O", 0.6653, 0.1956, 0.6621], ["B", 0.3036, 0.4103, 0.9494], ["B", 0.7137, 0.2059, 0.6347], ["B", 0.2075, 0.4051, 0.6481], ["O", 0.1999, 0.8336, 0.6183], ["O", 0.439, 0.0143, 0.7042], ["O", 0.4897, 0.3308, 0.6406], ["O", 0.3489, 0.8097, 0.926], ["B", 0.7522, 0.6818, 0.8537], ["B", 0.44, 0.6794, 0.7195], ["O", 0.9963, 0.9445, 0.7587], ["B", 0.3929, 0.941, 0.8815], ["B", 0.0299, 0.543, 0.8843], ["O", 0.2716, 0.8196, 0.8821], ["O", 0.6864, 0.3095, 0.865], ["O", 0.4752, 0.9523, 0.9656], ["O", 0.7992, 0.6696, 0.618], ["O", 0.1866, 0.8653, 0.9664], ["B", 0.4087, 0.4933, 0.6874], ["B", 0.067, 0.5375, 0.6478], ["B", 0.6165, 0.6835, 0.7531], ["B", 0.87, 0.2715, 0.916], ["O", 0.2429, 0.9976, 0.9238], ["N", 0.4949, 0.815, 0.7034], ["B", 0.626, 0.1448, 0.9034], ["N", 0.6347, 0.6403, 0.9265], ["B", 0.8777, 0.7708, 0.6816], ["B", 0.7431, 0.5698, 0.7712], ["B", 0.0228, 0.0151, 0.698], ["B", 0.0296, 0.0865, 0.7494], ["O", 0.8407, 0.8441, 0.928], ["O", 0.8728, 0.692, 0.7661], ["O", 0.6227, 0.3578, 0.6913], ["O", 0.4876, 0.672, 0.7462], ["B", 0.6214, 0.0831, 0.7611], ["O", 0.0, 0.994, 0.9639], ["N", 0.8589, 0.8361, 0.6563], ["B", 0.7288, 0.7334, 0.9516], ["B", 0.115, 0.3732, 0.866], ["O", 0.0384, 0.1052, 0.7189], ["O", 0.7134, 0.5382, 0.8518], ["B", 0.4905, 0.9343, 0.7174], ["B", 0.2058, 0.0958, 0.9128], ["O", 0.1724, 0.342, 0.621], ["O", 0.8536, 0.0073, 0.8459], ["O", 0.8942, 0.3524, 0.7713], ["B", 0.2628, 0.1667, 0.7765], ["O", 0.1392, 0.4739, 0.6592], ["O", 0.646, 0.9465, 0.6618], ["O", 0.6728, 0.8107, 0.9666], ["N", 0.2387, 0.3518, 0.8688], ["N", 0.8535, 0.3901, 0.9267], ["B", 0.8101, 0.9038, 0.8245], ["B", 0.4392, 0.4242, 0.6415], ["O", 0.0798, 0.3778, 0.7414], ["O", 0.3076, 0.1266, 0.6193], ["O", 0.0608, 0.0535, 0.9151], ["O", 0.5012, 0.1472, 0.8317], ["B", 0.6625, 0.5028, 0.6899], ["N", 0.5186, 0.0667, 0.8801], ["O", 0.9862, 0.2601, 0.8564], ["B", 0.7042, 0.9672, 0.6351], ["N", 0.814, 0.6124, 0.6855], ["O", 0.7636, 0.7591, 0.8304], ["N", 0.163, 0.3346, 0.9631], ["O", 0.1062, 0.141, 0.8376], ["O", 0.3648, 0.1171, 0.6686], ["B", 0.2533, 0.998, 0.9529], ["O", 0.3635, 0.2542, 0.8414], ["B", 0.907, 0.5552, 0.6778], ["N", 0.0829, 0.6193, 0.9128], ["O", 0.9106, 0.5272, 0.8712], ["B", 0.383, 0.0054, 0.6778], ["B", 0.9699, 0.9656, 0.9357], ["B", 0.98, 0.1349, 0.8463], ["B", 0.4934, 0.5289, 0.9337], ["B", 0.8757, 0.8163, 0.756], ["O", 0.3421, 0.6879, 0.9674], ["O", 0.6759, 0.3569, 0.9647], ["O", 0.6879, 0.0594, 0.7844], ["O", 0.4627, 0.9785, 0.6171], ["O", 0.5553, 0.5366, 0.6917], ["N", 0.4479, 0.4806, 0.9633], ["N", 0.9278, 0.1392, 0.7627], ["O", 0.0373, 0.6282, 0.6642], ["B", 0.3891, 0.8161, 0.9539], ["B", 0.7698, 0.4579, 0.8619], ["O", 0.8575, 0.4078, 0.6799], ["N", 0.4866, 0.5384, 0.6211], ["N", 0.6977, 0.8416, 0.6194], ["O", 0.891, 0.1915, 0.9653], ["O", 0.7114, 0.313, 0.6183], ["B", 0.4005, 0.1834, 0.8202], ["B", 0.9617, 0.2847, 0.7583], ["O", 0.6492, 0.2204, 0.7556], ["O", 0.3193, 0.1303, 0.9663], ["O", 0.3048, 0.22, 0.9011], ["O", 0.3423, 0.8884, 0.6603], ["B", 0.332, 0.8973, 0.6314], ["B", 0.0212, 0.2687, 0.9501], ["B", 0.5374, 0.8211, 0.6741], ["O", 0.5956, 0.217, 0.9235], ["O", 0.7781, 0.7479, 0.8802], ["B", 0.809, 0.0479, 0.7811], ["O", 0.967, 0.8659, 0.7018], ["N", 0.3304, 0.4093, 0.6624], ["O", 0.7571, 0.1506, 0.9038], ["O", 0.0207, 0.5396, 0.9645], ["B", 0.5683, 0.1822, 0.8564], ["O", 0.0051, 0.0166, 0.6204], ["O", 0.0582, 0.0691, 0.6701], ["B", 0.7087, 0.3264, 0.9387], ["B", 0.9897, 0.5234, 0.936], ["B", 0.2988, 0.3479, 0.8958], ["O", 0.352, 0.5483, 0.7059], ["B", 0.4508, 0.6472, 0.6316], ["O", 0.0191, 0.5137, 0.6201], ["B", 0.7607, 0.3394, 0.7689], ["B", 0.742, 0.7345, 0.9072], ["N", 0.3502, 0.1492, 0.7932], ["N", 0.7636, 0.112, 0.6221], ["B", 0.3847, 0.1877, 0.6438], ["N", 0.3498, 0.4483, 0.9197], ["O", 0.3564, 0.6774, 0.6171], ["O", 0.1209, 0.4997, 0.8737], ["O", 0.0026, 0.2809, 0.9215]]}, "definitions": "The barrier for holes is the channel's valence edge less the insulator's, and that for electrons is the insulator's conduction edge less the channel's. By our own rule, the glass's valence edge passes over one filled level for every 20 anions, which in oxides usually puts it 0.2 to 0.7 eV under the highest, and with nitrogen can put it further. Its conduction edge passes over up to as many empty levels that are spread over fewer than ten atoms.", "run_times": ["r²SCAN and HSE06 on the channel's crystal (8 atoms): 8 s on 16 vCPUs (Intel Xeon).", "melt, quench and vibrations of the glass with PET-MAD, 6 runs (137 atoms): 1,628 to 3,449 s each on 4 vCPUs (AMD EPYC, Intel Xeon).", "r²SCAN relaxation of the glass in the DFT code, 6 runs (137 atoms): 357 to 791 s each on 16 vCPUs (AMD EPYC, Intel Xeon).", "levels of the glass in the DFT code, once with HSE06 and twice with dielectric-dependent PBE0, 6 runs (137 atoms): 206 to 301 s each on 16 vCPUs (AMD EPYC).", "melt and quench of the insulator on the channel with PET-MAD, 10 runs (309 atoms): 656 to 1,966 s each on 16 vCPUs (AMD EPYC, Intel Xeon).", "r²SCAN relaxation of the stack in the DFT code, 10 runs (405 atoms): 210 to 506 s each on 16 vCPUs (Intel Xeon)."]}